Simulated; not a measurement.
{"formula": "Ca2PtSi2", "space_group": "C2/m", "property": "relaxed structure and formation energy", "method": {"name": "r²SCAN", "program": "dft", "known_error": "On alloys and other crystals with few anions or none in our tests, it missed measured formation enthalpies by 0.05 eV per atom and volumes by 1.5% on average. Its competing phases and elements may have used any of our builds. Put on one zero, their energies agreed within 0.13 meV per atom in nine of ten, but about one magnetic run in fifty ended in another state."}, "notes": ["The values with spin–orbit coupling rest on a further run, with no atom moved. All the others leave it out.", "The hull is built from a list of measured and predicted phases of these elements, in the same method. Most of those were relaxed by a learned potential and then loosely by DFT, which in a few left the potential's cell as it was.", "In our tests the cohesive energies of 22 transition metals missed by 0.4 eV per atom on average, and a compound carries its elements' errors in proportion.", "The states at the Fermi level are averaged over about 0.1 eV.", "A label such as Ca1 counts that element's sites, in the structure's order.", "The formation energy is relative to fcc Ca, fcc Pt and diamond Si.", "Our list of phases has no other structure of this formula, so none was compared."], "values": {"formation_energy_eV_per_atom": -0.853, "energy_above_hull_meV_per_atom": 33, "cohesive_energy_eV_per_atom": 4.69, "band_gap_eV": 0.0, "states_at_fermi_level_per_eV_per_atom": 0.34, "unenhanced_sommerfeld_coefficient_mJ_per_K2_per_mol_of_atoms": 0.8, "density_g_per_cm3": 5.32, "volume_Å3_per_atom": 20.67, "magnetic_order": "none", "formation_energy_with_spin_orbit_eV_per_atom": -0.845, "band_gap_with_spin_orbit_eV": 0.0, "states_at_fermi_level_with_spin_orbit_per_eV_per_atom": 0.33, "dimensions_of_bonding": 3, "is_polar": false, "nearest_neighbours_Å": {"Si–Si": 2.43, "Pt–Si": 2.47, "Ca–Si": 3.02}, "neighbours": {"Ca1": "7 Si (2 at 3.02, 2 at 3.03 and 3 at 3.27 Å), 4 Pt (1 at 3.04, 2 at 3.12 and 1 at 3.18 Å) and 4 Ca (1 at 3.62, 2 at 3.66 and 1 at 3.70 Å)", "Ca2": "6 Si at 3.02 to 3.16 Å, 2 Pt at 3.18 Å and 6 Ca at 3.56 to 3.75 Å", "Pt": "4 Si (2 at 2.47, 1 at 2.52 and 1 at 2.65 Å) and 6 Ca (1 at 3.04, 2 at 3.12 and 3 at 3.18 Å)", "Si1": "3 Pt (2 at 2.47 and 1 at 2.65 Å), 1 Si at 2.71 Å and 6 Ca (2 at 3.02, 1 at 3.06 and 3 at 3.27 Å)", "Si2": "1 Si at 2.43 Å, 1 Pt at 2.52 Å (Si–Si–Pt 117°) and 7 Ca at 3.02 to 3.16 Å"}, "shortest_distances_of_other_pairs_Å": {"Pt–Pt": 3.62}, "lowest_mixture_of_other_formulas": [{"formula": "CaPtSi", "space_group": "P2_13", "share_of_atoms": 0.6, "formation_energy_eV_per_atom": -1.071, "structure_is_from": "the Materials Project"}, {"formula": "CaSi", "space_group": "Cmcm", "share_of_atoms": 0.4, "formation_energy_eV_per_atom": -0.609, "structure_is_from": "the Materials Project"}], "energy_above_that_mixture_meV_per_atom": 33}, "structure": {"cell": {"a": 10.545, "b": 4.311, "c": 10.384, "beta": 118.86}, "sites": [["Ca", "4i", 0.0042, 0, 0.324], ["Ca", "4i", 0.1918, 0, 0.11], ["Pt", "4i", 0.2707, 0, 0.6492], ["Si", "4i", 0.3545, 0, 0.4464], ["Si", "4i", 0.4926, 0, 0.1132]], "relaxed_in": "r²SCAN", "before_relaxation": {"source": "a calculated one from the Open Quantum Materials Database", "space_group": "C2/m", "cell": {"a": 10.565, "b": 4.333, "c": 10.402, "beta": 118.89}, "sites": [["Ca", "4i", 0.0035, 0, 0.3231], ["Ca", "4i", 0.1914, 0, 0.1099], ["Pt", "4i", 0.2708, 0, 0.6488], ["Si", "4i", 0.3567, 0, 0.4471], ["Si", "4i", 0.4916, 0, 0.113]]}}, "notes_on_the_results": {"notes": ["DFT reaches this structure both by itself and after a learned potential has taken the relaxation's first steps. No distortion of lower symmetry was looked for, except any that an order of spins or orbitals brings, so the crystal may be unstable against one.", "No moments survive from a start with parallel spins."]}, "run_times": {"relaxation_and_ground_state": ["The learned potential PET-MAD, first guess at the structure, which DFT may not use (10 atoms): 13 s on 4 vCPUs (AMD EPYC).", "r²SCAN single point, 4 runs (10 atoms): from 15 s (60 k-points, spin-polarised) to 25 s (192 k-points, spin-polarised, light settings) on 4 vCPUs (Intel Xeon), summing to 81 s.", "r²SCAN single point (10 atoms, 480 k-points): 8 s on 16 vCPUs (AMD EPYC).", "r²SCAN relaxation, 2 runs (10 atoms): 9 s (100 k-points, 4 steps) and 12 s (200 k-points, 8 steps) on 16 vCPUs (AMD EPYC).", "r²SCAN single point with band energies (10 atoms, 240 k-points, bands at 282 k-points): 11 s on 16 vCPUs (AMD EPYC).", "r²SCAN single point with density of states (10 atoms, 120 k-points, 960-point k-mesh for the density of states): 28 s on 4 vCPUs (Intel Xeon 6975P-C).", "r²SCAN+SOC single point with density of states (10 atoms, 120 k-points, 960-point k-mesh for the density of states): 4 s on one H100 GPU.", "Together these used 19 vCPU-minutes and 4 s of an H100."]}}